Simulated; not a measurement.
{"fragment": "SiClF2", "formula": "SiClF2", "face": "HfSi(210)", "about": "Part of a network of reactions for the thermal atomic layer deposition of HfSi on itself. The slab was cut from the crystal at rev-vdW-DF2's lattice (a = 6.878, b = 3.778, c = 5.234 Å), and is 6.0 Å thick, with its lowest 42% of atoms held and Si outermost. In rev-vdW-DF2 it had the lowest surface energy of 39 endings of 9 low-index faces that aren't polar, each in its smallest cell, at chemical potentials midway between those of the film's equilibria with its two neighbouring solids. In rev-vdW-DF2's tests of this slab with Cl, CO and an adatom, a finer k-mesh than the energies' moved an energy of adsorption by up to 0.004 eV (0.2%), a wider cell (where the site was the same) by 0.009 eV (0.5%), and more held layers by 0.07 eV (4.1%), where the percentages are of those energies' mean size.", "method": "Plane-wave PAW DFT. rev-vdW-DF2 made the structures and vibrations, from starts that learned potentials proposed, and r²SCAN+rVV10, optB88-vdW and RPBE are single points on those structures. optB88-vdW is close kin to rev-vdW-DF2, so their agreement shows little, and RPBE has no dispersion, so it binds large fragments too weakly. A star marks what is adsorbed. Each fragment is alone in its cell on a clean face, where a film that grows is crowded and rough. Energies are electronic, with no zero-point energy unless they say so. The slab is Hf24Si24, with its lowest 20 atoms held, in a cell of 1.07 nm² by 22.5 Å, with a dipole correction. Its k-mesh is 2×2 shifted for structures and 3×3 for energies, which are extrapolated from a Gaussian smearing of 0.2 eV. Each energy had a search for lower electronic states. rev-vdW-DF2's also tested for a magnet, and the other methods have spin only where it found one. Free molecules and solids were relaxed in rev-vdW-DF2 too, in cells and meshes of their own, and each method has one cutoff for them and the slab. Atoms count as bonded within 1.22 times the sum of their covalent radii plus 0.1 Å, and hollows of different stacking aren't told apart. Wavenumbers are with the slab held still, so by the reduced mass the stretch of a bond to one of its atoms is too low, by up to about half where that atom is much the lighter.", "search": "The learned potential PET-MAD relaxed 112 starts, which were made by docking it at random sites. It then tried 64 changes to the lowest. Another learned potential relaxed 144 more starts. DFT relaxed 5 of the proposed structures.", "known_errors": ["Against 9 binding energies of H, O and small molecules on Ru, Rh and Ir, derived from measurements, the mean absolute error was 0.33 eV (29% of the mean size) in rev-vdW-DF2, 0.49 (43%) in r²SCAN+rVV10, 0.33 (29%) in optB88-vdW and 0.29 (25%) in RPBE. In rev-vdW-DF2, all of them were too strong. RPBE's error is mostly that of NH₃ and two alkanes, which it binds too weakly or not at all. In rev-vdW-DF2, 7 differences between them of over 0.2 eV (0.61 on average) were 25% off, and 100% had the right sign. So rev-vdW-DF2 missed our pass mark (0.2 eV and 25%, with differences under 50% off and 85% right in sign). Trends between faces are barely tested. No measured case had a halogen, a precursor or a large ligand, or was on Mo or a compound.", "A random 75 early fragments were searched again, about three times as hard and from another seed. In rev-vdW-DF2 that found a state over 0.1 eV lower (3% of a mean formation energy) in 6 of them, by at most 0.8 eV. The larger ones among them had had about 50 to 65 starts on PET-MAD, where later ones have 112."], "first_starts_that_became_something_else_on_PET-MAD": {"SiF2* + Cl*": 3, "SiClF* + F*": 2, "SiF* + Cl* + F*": 2}, "formation_energy_eV": {"reaction": "2 HF(g) + SiH4(g) + HCl(g) → SiClF2* + 3.5 H2(g)", "rev-vdW-DF2": -4.71, "r²SCAN+rVV10": -4.89, "optB88-vdW": -4.87, "RPBE": -3.55, "range": "1.34 eV, 30% of their mean size (0.18 eV without RPBE)", "signs": "agree"}, "in_rev-vdW-DF2": {"bonded": "Si to 2 Hf; F to 1 Hf; Cl to 1 Hf", "bonds_to_the_slab_Å": {"Si2–Hf(s)": [2.61, 3.3], "F3–Hf(s)": [2.38], "Cl4–Hf(s)": [2.65]}, "own_bonds_Å": {"F1–Si2": 1.61, "Si2–F3": 1.73, "Si2–Cl4": 2.31}, "bader_charge_e": -0.82, "bader_charges_e": {"F1": -0.85, "Si2": 1.61, "F3": -0.87, "Cl4": -0.71}, "work_function_eV": {"clean": 4.4, "with_it": 4.95}, "d_band_centre_of_the_bonded_atoms_when_clean_eV": 1.4, "largest_move_of_a_slab_atom_Å": 0.21, "wavenumbers_cm-1": "73 74 99 137 171 194 202 217 315 363 557 829", "poses_and_their_eV_above_it_on_the_structures_mesh": [["Si to 2 Hf; F to 1 Hf; Cl to 1 Hf", 0.0], ["F to 1 Hf; Si to 2 Hf; Cl to 1 Hf", 0.02], ["Si to 1 Hf; Cl to 1 Hf", 0.26], ["F to 1 Hf; Si to 2 Hf", 0.35], ["F to 1 Hf (×2); Si to 2 Hf", 0.36]], "structure_Å": "F1 0.00 0.00 3.04; Si2 -0.70 -0.27 1.62; F3 -1.04 -1.95 1.84; Cl4 -2.76 0.61 2.20; Hf(s) -0.06 0.26 -0.86; Hf(s) -0.72 -2.97 -0.28; Hf(s) -3.06 1.58 -0.24"}, "run_times": ["a search for a fragment's poses with the learned potential PET-MAD (52 atoms): 291 s on 16 vCPUs (Intel Xeon).", "relaxations with a learned potential, and not DFT (52 atoms): 11 s on one shared H100.", "rev-vdW-DF2 relaxation of a slab, 6 runs (48 to 52 atoms): 64 to 410 s each on 16 vCPUs (AMD EPYC, Intel Xeon).", "rev-vdW-DF2 single point on a slab, with a search for lower electronic states, 3 runs (48 to 52 atoms): 25 to 248 s each on 16 vCPUs (AMD EPYC, Intel Xeon).", "r²SCAN+rVV10 single point on a slab, with a search for lower electronic states, 2 runs (48 to 52 atoms): 81 to 90 s each on 16 vCPUs (AMD EPYC).", "optB88-vdW single point on a slab, with a search for lower electronic states, 2 runs (48 to 52 atoms): 50 to 74 s each on 16 vCPUs (AMD EPYC, Intel Xeon).", "RPBE single point on a slab, with a search for lower electronic states, 2 runs (48 to 52 atoms): 24 to 29 s each on 16 vCPUs (AMD EPYC).", "rev-vdW-DF2 force constants of an adsorbate by finite differences in the DFT code (52 atoms): 777 s on 16 vCPUs (Intel Xeon)."]}